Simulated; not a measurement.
{"formula": "Hf3Ir6Si5", "space_group": "Pmmn", "property": "electric field gradients and quadrupole couplings", "method": {"name": "r²SCAN", "program": "dft", "known_error": "These runs use's own PAW data, which differ from the ground state's."}, "notes": ["The gradients are for atoms at rest. Vzz is the tensor's principal value of largest size. A coupling is the size of eQVzz/h, for the isotope's tabulated quadrupole moment Q (Stone, IAEA, INDC(NDS)-0833, 2021). A site's number counts its element's sites in the structure's order.", "Spin–orbit coupling is left out, which can move the gradients at and beside Hf and Ir. In our tests it moved some heavy elements' by next to nothing, and Bi's in Bi₂Se₃ by over half."], "caution": "Some of these results are doubtful; see the notes after them.", "structure": {"origin_choice": 2, "cell": {"a": 3.978, "b": 11.978, "c": 8.888}, "sites": [["Hf", "2a", 0.25, 0.25, 0.2496], ["Hf", "4e", 0.25, 0.5539, 0.2447], ["Ir", "2b", 0.25, 0.75, 0.0145], ["Ir", "2b", 0.25, 0.75, 0.3749], ["Ir", "4e", 0.25, 0.0867, 0.987], ["Ir", "4e", 0.25, 0.5651, 0.5884], ["Si", "2a", 0.25, 0.25, 0.8135], ["Si", "4e", 0.25, 0.1361, 0.5299], ["Si", "4e", 0.25, 0.5916, 0.8527]], "relaxed_in": "r²SCAN", "starting_structure": "a calculated one from the Alexandria database"}, "values": {"sites": {"Hf1": {"Vzz_1e21_V_per_m2": 16.1, "asymmetry": 0.66, "isotope": "177Hf", "quadrupole_coupling_size_MHz": 1313, "highest_NQR_line_MHz": 268}, "Hf2": {"Vzz_1e21_V_per_m2": -17.8, "asymmetry": 0.07, "isotope": "177Hf", "quadrupole_coupling_size_MHz": 1453, "highest_NQR_line_MHz": 311}, "Ir1": {"Vzz_1e21_V_per_m2": 20.7, "asymmetry": 0.45, "Vzz_axis": "along c", "isotope": "191Ir", "quadrupole_coupling_size_MHz": 408, "highest_NQR_line_MHz": 211}, "Ir2": {"Vzz_1e21_V_per_m2": -20.6, "asymmetry": 0.68, "Vzz_axis": "along b", "isotope": "191Ir", "quadrupole_coupling_size_MHz": 406, "highest_NQR_line_MHz": 218}, "Ir3": {"Vzz_1e21_V_per_m2": -21.6, "asymmetry": 0.13, "Vzz_axis": "along c", "isotope": "191Ir", "quadrupole_coupling_size_MHz": 426, "highest_NQR_line_MHz": 214}, "Ir4": {"Vzz_1e21_V_per_m2": 10.7, "asymmetry": 0.92, "Vzz_axis": "towards a neighbouring Si", "isotope": "191Ir", "quadrupole_coupling_size_MHz": 212, "highest_NQR_line_MHz": 120}, "Si1": {"Vzz_1e21_V_per_m2": 1.39, "asymmetry": 0.12}, "Si2": {"Vzz_1e21_V_per_m2": -3.49, "asymmetry": 0.59}, "Si3": {"Vzz_1e21_V_per_m2": -1.56, "asymmetry": 0.64}}}, "ground_state": {"method": "r²SCAN", "program": "dft", "energy_above_hull_meV_per_atom": 26, "magnetic_order": "none"}, "notes_on_the_results": {"notes": ["By Löwdin's projections in the DFT code, Ir1's d orbitals hold 8.06 electrons, and dxy + dx²−y² − (dxz + dyz)/2 − dz² is −0.04, with z along the axis of Vzz; Ir2's d orbitals hold 8.04 electrons, and dxy + dx²−y² − (dxz + dyz)/2 − dz² is −0.02, with z along the axis of Vzz; Ir3's d orbitals hold 8.04 electrons, and dxy + dx²−y² − (dxz + dyz)/2 − dz² is −0.09, with z along the axis of Vzz. These counts move charge from anions to cations, so they compare only between sites with like neighbours, and to about 0.03 electron. A positive imbalance makes Vzz more positive, but uneven p orbitals, which aren't counted, often outweigh it.", "The gradient at Ir1, Ir2, Ir3 and Ir4 is less sure than the known error says.", "At Hf1, Hf2, Si1, Si2 and Si3, a coarser mesh of k-points may change the gradient by up to a quarter, or by 0.04 × 10²¹ V/m² where it is small.", "Where the asymmetry is near 1, Vzz's sign and axis say little."]}, "run_times": {"this_property": ["r²SCAN single point with electric field gradients (28 atoms, 216 k-points): 76 s on 4 vCPUs (Intel Xeon).", "r²SCAN single point with electric field gradients on a coarser k-mesh as a check (28 atoms, 144 k-points): 2.1 min on 4 vCPUs (Intel Xeon).", "r²SCAN single point (28 atoms, 216 k-points): 65 s on 16 vCPUs (Intel Xeon).", "Together these used 31 vCPU-minutes."]}}